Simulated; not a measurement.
{"formula": "Hg4SeS3", "space_group": "Pmn2_1", "property": "plasma frequency and Fermi velocity", "method": {"name": "r²SCAN+rVV10", "program": "The DFT code and BoltzTraP2 26.3.1", "known_error": "In our tests on 28 metals, its plasma frequencies missed the measured ones by 13% in the median and were mostly too high, most of all in the magnets Fe and FeSn, at 1.7 and 2.6 times the measured."}, "caution": "Some of these results are doubtful; see the notes after them.", "values": {"plasma_frequency_eV": null, "rms_fermi_velocity_1e5_m_per_s": null, "resistivity_times_mean_free_path_1e-16_ohm_m2": null}, "structure": {"cell": {"a": 8.417, "b": 7.297, "c": 6.884}, "sites": [["Hg", "2a", 0, 0.1611, 0], ["Hg", "2a", 0, 0.8212, 0.4847], ["Hg", "4b", 0.2442, 0.6625, 0.9818], ["Se", "2a", 0, 0.1648, 0.6124], ["S", "2a", 0, 0.8288, 0.1124], ["S", "4b", 0.2486, 0.3342, 0.1105]], "relaxed_in": "r²SCAN+rVV10", "starting_structure": "a calculated one from the Alexandria database"}, "ground_state": {"method": "r²SCAN+rVV10", "program": "dft", "energy_above_hull_meV_per_atom": 42, "magnetic_order": "none"}, "notes_on_the_results": {"notes": ["BoltzTraP2 interpolated the bands from 11552 irreducible k-points. The sums over the Fermi surface are at 300 K, without spin–orbit coupling. The plasma frequency is Drude's, unscreened. All electrons are taken to have one mean free path λ, which isn't calculated. Correlations that make electrons heavier are left out. The figures below failed a check, so they are only a guide, and aren't given as values.", "The plasma frequency is 0.21 eV along a, 0.20 along b and 0.17 along c, with a root mean square of 0.20. The root-mean-square velocity is 3.91 × 10⁵ m/s.", "The resistivity times λ is 5700 × 10⁻¹⁶ Ω m² along a, 6300 along b and 8900 along c, with a harmonic mean of 6800. A product of over 999 isn't given as a value, since it is only rough, and the k-mesh's noise can make it far too low.", "With under 0.02 states per eV and atom at the Fermi level the sums are unsure, since the k-meshes may miss or misjudge such small pockets of carriers. The valence and conduction bands overlap by next to nothing, if at all, so the number of carriers depends strongly on the temperature.", "A plasma frequency under 0.2 eV may be mostly the k-mesh's noise.", "The remaining notes are on the crystal's structure and ground state.", "The ground state's bands, in r²SCAN+rVV10, touch or overlap only slightly, and that functional can close a real gap."]}, "run_times": {"this_property": ["r²SCAN+rVV10 single point with band energies, 22 runs (16 atoms, 120 k-points): from 18 s (bands at 45 k-points) to 4.6 min (bands at 1,444 k-points) on 16 vCPUs, summing to 50 min.", "BoltzTraP2, band interpolation and Boltzmann transport, 5 runs (16 atoms, 4 bands): from 2 s (45 irreducible k-points) to 12 s (1,520 irreducible k-points) on 4 vCPUs (AMD EPYC), summing to 21 s.", "BoltzTraP2, band interpolation and Boltzmann transport, 2 runs (16 atoms, 4 bands): 65 s (4,186 irreducible k-points) and 8.8 min (11,552 irreducible k-points) on 32 vCPUs (AMD EPYC).", "Together these used 19 vCPU-hours."]}}